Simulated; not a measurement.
{"formula": "CaYCuTe2S", "space_group": "Cmcm", "property": "large polarons", "method": {"name": "r²SCAN, by Fröhlich's model and Feynman's solution of it, from the band masses, the Born charges and the vibrations at Γ", "program": "dft", "known_error": "In our tests on six simple semiconductors and halides, the electrons' coupling lay within 20% of the value that follows from measurements in five (listed by Devreese, arXiv:cond-mat/0004497) and was half of it in CuCl (whose measured phonon we took from memory), and holes, edges of d or f bands and compounds of Pb, Bi or Po weren't tested."}, "notes": ["Spin–orbit coupling is left out. Where an edge is made of the levels of Te, other than s levels, it can change that carrier's mass severalfold, and the other values change with the mass.", "Masses are in electron masses, at the polar phonons' energy from each band edge, and α is the Fröhlich coupling. The model leaves out short-range forces, which can trap a carrier whatever its α.", "Here k is in the reciprocal vectors of the cell that is given.", "The remaining notes are on the crystal's structure and ground state.", "r²SCAN puts Cu's and Ag's filled d levels too high, so such a compound's gap is typically 0.6 to 1.1 eV too narrow, and can close.", "With spin–orbit coupling a gap in r²SCAN is usually too narrow, so it needn't be nearer the real one than the gap without."], "caution": "Some of these results are doubtful; see the notes after them.", "values": {"electron_frohlich_coupling": 1.05, "electron_polaron_binding_meV": 28, "electron_polaron_mass_m_e": 0.64, "hole_frohlich_coupling": 0.996, "hole_polaron_binding_meV": 27, "hole_polaron_mass_m_e": 0.67, "mean_longitudinal_polar_phonon_meV": 26}, "structure": {"cell": {"a": 4.145, "b": 13.995, "c": 10.439}, "sites": [["Ca", "4c", 0, 0.28, 0.25], ["Y", "4a", 0, 0, 0], ["Cu", "4c", 0, 0.518, 0.25], ["Te", "8f", 0, 0.3506, 0.5695], ["S", "4c", 0, 0.9287, 0.25]], "relaxed_in": "r²SCAN", "starting_structure": "a calculated one from the Open Quantum Materials Database"}, "ground_state": {"method": "r²SCAN", "program": "dft", "energy_above_hull_meV_per_atom": 67, "magnetic_order": "none"}, "notes_on_the_results": {"notes": ["ε∞ is 8.56 and ε₀ is 18.0, and 1/ε∞ − 1/ε₀, as a mean over directions, is 0.0611. The longitudinal polar modes that screen most lie between 18 and 33 meV.", "Electrons, at the zone-boundary point k = (0, 1, 0): the conductivity mass is 0.53, and α uses ⟨√m⟩² = 0.55. Summed over the polar modes, α is 1.05, and with a mean phonon of 26 meV the length √(ħ/2mω) is 16.2 Å. The polaron is bound by 28.0 meV, and its mass is 0.64.", "Holes, at Γ: the conductivity mass is 0.55, and α uses ⟨√m⟩² = 0.51. Summed over the polar modes, α is 1.00, and with a mean phonon of 26 meV the length √(ħ/2mω) is 16.9 Å. The polaron is bound by 26.6 meV, and its mass is 0.67.", "Each band within 0.12 eV of an edge is calculated out to 0.4 Å⁻¹ from it, and interpolated smoothly between the calculated directions. The conductivity mass is from the carriers' mean squared speed in those bands, by Boltzmann's weights. Their kT is set to two fifths of the phonons' energy, so that a parabolic band's current would be carried at that energy.", "For the coupling and the range of masses, a band is taken as a parabola in each direction, which understates α and the polaron's mass where it flattens further out. Where it doesn't reach the phonons' energy, the parabola is fitted where it comes nearest to that, and is rough. In the coupling, a split-off band counts by its Boltzmann factor at 300 K, or is left out if it's over 0.04 eV away and flat in some direction. A polaron's mass is the conductivity mass times the factor that Feynman's whole solution gives for the ellipsoid that best fits its band.", "With so narrow a calculated gap, ε∞ and a light band's mass can be far off, and the polarons' values with them."]}, "run_times": {"this_property": ["r²SCAN DFPT Γ-point phonons, permittivity and Born charges with their ground state (12 atoms, 96 k-points, 750-point k-mesh for the density and further k-points of its own for the field's response): 3.5 min on 16 vCPUs (Intel Xeon).", "r²SCAN single point with band energies, 2 runs (12 atoms, 96 k-points, bands at 56 k-points): 13 to 15 s each on 16 vCPUs (Intel Xeon).", "Together these used 64 vCPU-minutes."]}}